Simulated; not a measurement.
{"formula": "BaNiPu2N4", "space_group": "Cmcm", "property": "orbital make-up of the electronic states", "method": {"name": "r²SCAN, with Löwdin's projections of the states", "program": "our DFT code", "known_error": "In our tests on 61 crystals, our DFT code and VASP agreed within 0.05 eV on a centre and 1 point on a share nine times in ten, but another choice of orbitals often changes a share by 10 to 60% of itself, and typically moves a centre by 0.1 eV, or by 0.3 for an early metal's d and 0.7 for a metal's p."}, "notes": ["Our DFT code projects the states on free atoms' orbitals, made orthogonal by Löwdin's method, and our own script averages over energy, so counts and shares are approximate.", "A shell's centre is the mean energy of the middle 80% of its filled states, over all its element's atoms, and its marks are the means around their 10% and 90% points. Its count includes its share of the bonds, so a formally empty shell has one too.", "What a shell has below the lowest energy that is counted, as in the 2s bands of N, O and F, is left out, so its count can be short.", "Energies are from the Fermi level, and states are counted down to −12 eV, or −17 for Ba 5p. A shell may have gaps between its marks, so its centre is a mean and needn't be a level. Weight in a distant band can pull a mark far out, and the centre too.", "In reality the 5f states of Pu are much changed by spin–orbit coupling and by correlation, which are left out, so their figures are only a rough guide.", "Densities of states are of both spins, and are converged to about 5%, except beside narrow peaks and in dips. Those at the Fermi level are averaged over about 0.1 eV, so beside a steep edge they take in its tail.", "The rest of the states lies in shells that aren't named, such as most elements' outer s, or in no orbital, as between the atoms. Most metals' empty p shells aren't projected on, so their neighbours' counts and shares take in part of that weight.", "The empty d shell of Ba is projected on for the shares, and not for the counts.", "The d shells of Ba and Pu are wide enough to take in part of the neighbours' states, so their weight in the filled states and at the Fermi level can be too high.", "These states are calculated without spin–orbit coupling, which would split Ba 5p.", "The remaining notes are on the crystal's structure and ground state.", "A partly filled 5f shell has several states in r²SCAN, and a calculation can end in one that is up to 0.1 eV per atom above the lowest, with another gap and another ranking of the magnetic orders. In our tests, r²SCAN's volumes for metals with moments on plutonium ran from 6% too small to 10% too large.", "The ground state's moments on plutonium are the spins alone, without the orbital moments that spin–orbit coupling brings. The real moments on plutonium, and their order, may be quite different, and in many such metals they vanish.", "DFT can miss strong correlation in the 5f bands of plutonium, so the real states at the Fermi level may be quite different.", "r²SCAN can give a metal moments that are too large, or that the real one lacks, and can choose the wrong order."], "caution": "The crystal's structure or ground state is in some doubt; see the notes after the results.", "values": {"filled_shells": {"Ba 5p": {"electrons_per_atom": 5.9, "centre_eV": -13.03, "lower_mark_eV": -14.3, "upper_mark_eV": -11.7}, "Ni 3d": {"electrons_per_atom": 8.4, "centre_eV": -2.43, "lower_mark_eV": -4.6, "upper_mark_eV": -0.8}, "Pu 6d": {"electrons_per_atom": 1.8, "centre_eV": -3.31, "lower_mark_eV": -5.1, "upper_mark_eV": -1.2}, "Pu 5f": {"electrons_per_atom": 5.0, "centre_eV": -1.59, "lower_mark_eV": -3.3, "upper_mark_eV": -0.7}, "N 2p": {"electrons_per_atom": 3.9, "centre_eV": -3.24, "lower_mark_eV": -4.9, "upper_mark_eV": -1.3}}, "states_at_the_fermi_level_per_eV_per_atom": 0.37, "mean_states_per_eV_per_atom_in_ranges_from_the_fermi_level": {"−1.5 to 0 eV": 0.9, "−0.3 to 0 eV": 0.27, "0 to 0.3 eV": 0.66, "0 to 1.5 eV": 0.7}, "shares_at_the_fermi_level_percent": {"Pu 5f": 65, "Ni 3d": 15, "N 2p": 10, "Pu 6d": 6, "Ba 5d": 3, "the rest": 2}, "states_at_the_fermi_level_per_eV_per_atom_of_its_element": {"Ba 5d": 0.083, "Ni 3d": 0.43, "Pu 6d": 0.092, "Pu 5f": 0.94, "N 2p": 0.072}}, "structure": {"cell": {"a": 3.522, "b": 11.845, "c": 11.59}, "sites": [["Ba", "4c", 0, 0.0946, 0.25], ["Ni", "4c", 0, 0.821, 0.25], ["Pu", "8f", 0, 0.3664, 0.0567], ["N", "4a", 0, 0, 0], ["N", "4c", 0, 0.407, 0.25], ["N", "8f", 0, 0.254, 0.6022]], "relaxed_in": "r²SCAN", "starting_structure": "a calculated one from the Alexandria database"}, "ground_state": {"method": "r²SCAN", "program": "our DFT code", "energy_above_hull_meV_per_atom": 0, "magnetic_order": "ferrimagnetic"}, "notes_on_the_results": {"notes": ["Within 1.5 eV of the Fermi level the density of states, per eV and atom and averaged over about 0.1 eV, is highest (1.71) at −1.25 eV. It stays above half of that from −2.03 to −0.73 eV, which reaches beyond those 1.5 eV. Within 1.5 eV of the Fermi level it is lowest (0.27) at −0.25 eV.", "The remaining notes are on the crystal's structure and ground state.", "Without a U, r²SCAN may turn an insulating nitride with moments into a metal: in our tests HSE06 opened a gap of over 0.3 eV in 12 of 40 such metals.", "Spin–orbit coupling takes the ground state's density of states at the Fermi level from 0.37 to 0.28 per eV per atom."]}, "run_times": {"this_property": ["Our DFT code, r²SCAN single point with density of states, 2 runs (16 atoms, 363 k-points, 2,166-point k-mesh for the density of states, spin-polarised): 5.4 to 6.1 min each on 16 vCPUs (Intel Xeon).", "Of these, the runs added for the analysis of the shells (methods run: r²SCAN) used 86 vCPU-minutes.", "Of these, the runs added for the analysis of the Fermi level (methods run: r²SCAN) used 98 vCPU-minutes.", "A calculation may also rest on runs that weren't added for it."]}}